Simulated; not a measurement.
{"material": "amorphous Al₀.₈Hf₀.₂O₁.₆ on monolayer WSe₂", "family": "amorphous insulators on monolayer channels", "design": {"channel": "WSe2", "host": "Al", "guest": "Hf", "share": 0.2, "nitrogen": 0}, "what": "one cell of amorphous Al₀.₈Hf₀.₂O₁.₆", "formula": "Al36Hf9O72", "method": "Quenched from the melt with the learned potential PET-MAD, which also gave the vibrations, and relaxed with its cell in r²SCAN (our DFT code). The gap with vibrations is from one snapshot, so its difference from the gap at rest is noisy. A gap is at Γ. It passes over one filled level for every 20 anions, and up to as many empty ones that are spread over fewer than ten atoms. Our DFT code is version 0.2.0, and VASP is version 6.6.1, in our patched build r10. PET-MAD gives forces in two ways, as the gradient of its energy and by a quicker direct prediction, which needn't agree with it. This cell was quenched with the gradient, and the glasses in the method's own check against measurements with the direct forces. The optical permittivity is from r²SCAN in VASP.", "check_against_measurements": {"summary": "This method failed its check, against 20 barriers for holes by photoemission on MoS₂ and WS₂ of one or more layers. A change of insulator was 1.31 eV off (root mean square), where 0.5 was allowed and predicting no change gives 1.28. The values were 1.0 eV off, and the worst, one each of TiO₂ and ZnO, 2.5 eV. Three changes of channel on silica were 0.95 eV off, against 0.57. Six conduction edges by internal photoemission were from 0.4 eV too low to 1.4 eV too high. These figures are from before hydrogen was tethered to the anions in the melt. The channel's gap, which the barrier for electrons subtracts, is unchecked, as are the density, the permittivity and the bonds.", "properties": {}}, "caveats": ["By our own rule, a cell is partly crystallised if its cations' strongest Bragg peak is over half a perfect crystal's. Glassy ones have 0.15 to 0.4 of it, and some lie between.", "The hybrid's gaps of these glasses can miss those of real films by about 2 eV either way. Silica's is 9.9 eV against a measured 8.9 (Afanas'ev and Stesmans, 2000)."], "quench_ps": 14.1, "partly_crystallised": false, "density_g_cm3": 4.592, "optical_permittivity_zz": 3.061, "gap_ev": {"r2scan": 4.687, "hse06": 5.753, "dielectric_dependent_pbe0": 7.261, "dielectric_dependent_pbe0_with_vibrations": 7.062}, "cations": {"Al": {"anions_around": 4.528, "median_bond_angstrom": 1.801}, "Hf": {"anions_around": 6.778, "median_bond_angstrom": 2.123}}, "largest_force_left_ev_angstrom": 0.031, "structure_from_learned_potential": {"lattice_angstrom": [[11.071, 0.0, 0.0], [0.0, 11.071, 0.0], [0.0, 0.0, 11.071]], "sites_fractional": [["Al", 0.9625, 0.3036, 0.3034], ["O", 0.4689, 0.6116, 0.0557], ["Al", 0.5945, 0.3749, 0.1277], ["O", 0.0707, 0.0315, 0.4088], ["O", 0.7417, 0.3747, 0.6217], ["O", 0.8263, 0.9992, 0.4726], ["O", 0.2128, 0.5948, 0.9681], ["Al", 0.8835, 0.0529, 0.1025], ["O", 0.4982, 0.3669, 0.7268], ["Al", 0.2186, 0.6238, 0.2712], ["O", 0.4551, 0.5664, 0.4129], ["O", 0.895, 0.3926, 0.1912], ["O", 0.7275, 0.7661, 0.603], ["O", 0.8933, 0.9578, 0.9657], ["Al", 0.1143, 0.893, 0.6803], ["O", 0.0543, 0.5349, 0.818], ["O", 0.9055, 0.1285, 0.255], ["O", 0.6256, 0.158, 0.8773], ["O", 0.2231, 0.6165, 0.4336], ["O", 0.4668, 0.8956, 0.0083], ["O", 0.7078, 0.7595, 0.9705], ["O", 0.0267, 0.4171, 0.4027], ["O", 0.85, 0.1889, 0.0279], ["O", 0.3383, 0.7169, 0.2227], ["O", 0.09, 0.213, 0.804], ["Al", 0.4369, 0.405, 0.3889], ["Hf", 0.1748, 0.219, 0.9762], ["O", 0.2376, 0.9861, 0.2618], ["Al", 0.6197, 0.0688, 0.2157], ["Al", 0.6089, 0.0626, 0.7613], ["Hf", 0.3656, 0.8875, 0.1694], ["O", 0.5075, 0.9646, 0.2656], ["Al", 0.3592, 0.9612, 0.8998], ["O", 0.9895, 0.9224, 0.1847], ["O", 0.0006, 0.3736, 0.6338], ["O", 0.8997, 0.7669, 0.8027], ["Al", 0.7311, 0.8158, 0.1174], ["Al", 0.8267, 0.5385, 0.165], ["O", 0.738, 0.9757, 0.1521], ["O", 0.0759, 0.6898, 0.2881], ["O", 0.0529, 0.357, 0.9823], ["Al", 0.5417, 0.7479, 0.9892], ["Al", 0.3353, 0.3884, 0.7395], ["O", 0.2607, 0.5106, 0.6619], ["Al", 0.877, 0.4135, 0.5129], ["O", 0.0379, 0.5919, 0.5669], ["O", 0.0732, 0.9479, 0.8288], ["O", 0.1277, 0.8372, 0.5112], ["Al", 0.5392, 0.1225, 0.481], ["O", 0.4763, 0.9722, 0.7675], ["Al", 0.7712, 0.6912, 0.4605], ["O", 0.8428, 0.5781, 0.7041], ["O", 0.0434, 0.7354, 0.0448], ["Al", 0.0223, 0.3611, 0.8003], ["Al", 0.5383, 0.8672, 0.3968], ["Al", 0.9723, 0.9256, 0.4834], ["Al", 0.98, 0.7645, 0.1914], ["Al", 0.2136, 0.1497, 0.723], ["Al", 0.8888, 0.3575, 0.0193], ["O", 0.7421, 0.9661, 0.7402], ["O", 0.8323, 0.708, 0.1902], ["Al", 0.0789, 0.0692, 0.2491], ["Al", 0.9024, 0.9303, 0.8021], ["Al", 0.7339, 0.9265, 0.5832], ["O", 0.6534, 0.1271, 0.3605], ["O", 0.4731, 0.4216, 0.2317], ["O", 0.5243, 0.3048, 0.474], ["O", 0.3993, 0.5331, 0.8447], ["O", 0.2215, 0.4918, 0.1888], ["O", 0.6038, 0.1534, 0.6272], ["O", 0.8074, 0.5413, 0.4432], ["O", 0.2106, 0.0162, 0.6336], ["O", 0.1196, 0.74, 0.7263], ["O", 0.915, 0.7765, 0.4373], ["O", 0.2815, 0.3688, 0.3957], ["O", 0.7207, 0.3706, 0.0246], ["O", 0.5499, 0.7402, 0.8217], ["Al", 0.6977, 0.215, 0.9966], ["O", 0.9599, 0.9335, 0.6436], ["Hf", 0.0767, 0.9131, 0.0012], ["Hf", 0.5296, 0.6174, 0.2392], ["Hf", 0.1487, 0.4304, 0.5357], ["O", 0.3163, 0.8191, 0.8289], ["O", 0.2574, 0.2827, 0.6434], ["Hf", 0.2534, 0.9781, 0.4494], ["Hf", 0.3353, 0.4647, 0.0273], ["O", 0.3834, 0.8287, 0.4284], ["O", 0.6315, 0.7373, 0.3779], ["O", 0.2543, 0.9321, 0.031], ["O", 0.1061, 0.2349, 0.267], ["O", 0.8577, 0.2739, 0.428], ["O", 0.5823, 0.7716, 0.1562], ["O", 0.0744, 0.0909, 0.0766], ["O", 0.5898, 0.9553, 0.5162], ["O", 0.3846, 0.7132, 0.6379], ["Al", 0.3625, 0.6756, 0.4886], ["Al", 0.5974, 0.3125, 0.615], ["O", 0.9054, 0.5365, 0.025], ["O", 0.3876, 0.0887, 0.4576], ["Hf", 0.7304, 0.7032, 0.7879], ["O", 0.2749, 0.3541, 0.8851], ["Al", 0.223, 0.34, 0.2484], ["O", 0.6679, 0.5267, 0.8274], ["Al", 0.8105, 0.1307, 0.3865], ["Al", 0.0653, 0.6972, 0.4534], ["Al", 0.535, 0.4542, 0.8597], ["Al", 0.9882, 0.6438, 0.7143], ["O", 0.6064, 0.2026, 0.1329], ["O", 0.6718, 0.5166, 0.1945], ["O", 0.2836, 0.2905, 0.108], ["O", 0.2858, 0.1026, 0.8644], ["Al", 0.784, 0.4435, 0.7568], ["Hf", 0.258, 0.6441, 0.7931], ["O", 0.4997, 0.3832, 0.9956], ["Al", 0.4472, 0.8191, 0.735], ["Al", 0.0502, 0.5802, 0.9764], ["O", 0.8707, 0.3552, 0.8483]]}, "structure_after_r2scan": {"lattice_angstrom": [[11.245, 0.026, 0.163], [0.026, 10.775, 0.167], [0.163, 0.167, 11.136]], "sites_fractional": [["Al", 0.9646, 0.3112, 0.3025], ["O", 0.4665, 0.6147, 0.0575], ["Al", 0.592, 0.3761, 0.1243], ["O", 0.0683, 0.0352, 0.4083], ["O", 0.7431, 0.3689, 0.6256], ["O", 0.8224, 0.0022, 0.479], ["O", 0.2107, 0.5905, 0.9613], ["Al", 0.887, 0.049, 0.1061], ["O", 0.4951, 0.3648, 0.7217], ["Al", 0.2193, 0.6268, 0.2735], ["O", 0.4499, 0.5626, 0.4153], ["O", 0.8923, 0.3966, 0.1902], ["O", 0.7261, 0.7639, 0.6034], ["O", 0.8946, 0.9527, 0.9693], ["Al", 0.1111, 0.896, 0.68], ["O", 0.0586, 0.5234, 0.8126], ["O", 0.9062, 0.1267, 0.255], ["O", 0.6386, 0.1702, 0.8707], ["O", 0.2214, 0.6147, 0.4346], ["O", 0.4664, 0.9015, 0.0092], ["O", 0.7086, 0.7585, 0.9682], ["O", 0.0326, 0.4208, 0.4], ["O", 0.8511, 0.1883, 0.0305], ["O", 0.3403, 0.7198, 0.2254], ["O", 0.0908, 0.217, 0.8121], ["Al", 0.4333, 0.3993, 0.3887], ["Hf", 0.1757, 0.2267, 0.9794], ["O", 0.2374, 0.994, 0.2617], ["Al", 0.6216, 0.0664, 0.2187], ["Al", 0.6116, 0.0655, 0.7662], ["Hf", 0.3651, 0.8942, 0.1708], ["O", 0.5064, 0.9641, 0.2669], ["Al", 0.3582, 0.9606, 0.902], ["O", 0.9898, 0.9189, 0.1835], ["O", 0.9983, 0.3654, 0.6262], ["O", 0.8999, 0.7653, 0.8004], ["Al", 0.7341, 0.815, 0.1118], ["Al", 0.818, 0.5386, 0.1523], ["O", 0.74, 0.9746, 0.1542], ["O", 0.0781, 0.6934, 0.2916], ["O", 0.0556, 0.3702, 0.9979], ["Al", 0.5442, 0.7514, 0.9895], ["Al", 0.3352, 0.3883, 0.7339], ["O", 0.2702, 0.5164, 0.6505], ["Al", 0.8775, 0.4114, 0.5147], ["O", 0.0396, 0.5925, 0.5708], ["O", 0.0723, 0.9493, 0.8291], ["O", 0.1256, 0.8388, 0.514], ["Al", 0.5379, 0.1212, 0.4827], ["O", 0.4775, 0.9796, 0.7727], ["Al", 0.7698, 0.6939, 0.4605], ["O", 0.8477, 0.5727, 0.7097], ["O", 0.046, 0.7253, 0.0476], ["Al", 0.0185, 0.3595, 0.7861], ["Al", 0.5315, 0.865, 0.4009], ["Al", 0.9688, 0.9314, 0.4882], ["Al", 0.9796, 0.7566, 0.1911], ["Al", 0.2102, 0.148, 0.7282], ["Al", 0.8884, 0.3578, 0.0196], ["O", 0.7394, 0.9617, 0.7428], ["O", 0.8322, 0.7049, 0.1877], ["Al", 0.0767, 0.0697, 0.2479], ["Al", 0.9032, 0.9313, 0.805], ["Al", 0.7248, 0.9283, 0.5858], ["O", 0.6541, 0.1267, 0.3599], ["O", 0.472, 0.4182, 0.2325], ["O", 0.5249, 0.3036, 0.4755], ["O", 0.4024, 0.5382, 0.8419], ["O", 0.2252, 0.4961, 0.1887], ["O", 0.6069, 0.1493, 0.6249], ["O", 0.8089, 0.5418, 0.4483], ["O", 0.2098, 0.0191, 0.6331], ["O", 0.1201, 0.7395, 0.7291], ["O", 0.9149, 0.7799, 0.4404], ["O", 0.28, 0.3622, 0.3939], ["O", 0.7223, 0.3737, 0.0256], ["O", 0.5538, 0.7448, 0.8227], ["Al", 0.702, 0.2149, 0.9969], ["O", 0.962, 0.9432, 0.6468], ["Hf", 0.0785, 0.9083, 0.0008], ["Hf", 0.5268, 0.6183, 0.241], ["Hf", 0.1496, 0.432, 0.5316], ["O", 0.3198, 0.8196, 0.8291], ["O", 0.2527, 0.2847, 0.6447], ["Hf", 0.2516, 0.9813, 0.4485], ["Hf", 0.3391, 0.4702, 0.0256], ["O", 0.3771, 0.827, 0.4289], ["O", 0.6298, 0.7365, 0.38], ["O", 0.2526, 0.9252, 0.0337], ["O", 0.1035, 0.2386, 0.2613], ["O", 0.8593, 0.2757, 0.4259], ["O", 0.5863, 0.7716, 0.1535], ["O", 0.0752, 0.0906, 0.075], ["O", 0.5829, 0.9505, 0.5191], ["O", 0.3903, 0.7195, 0.6386], ["Al", 0.3568, 0.6689, 0.4967], ["Al", 0.5992, 0.3125, 0.6124], ["O", 0.8978, 0.5378, 0.0126], ["O", 0.3892, 0.088, 0.4566], ["Hf", 0.7323, 0.7021, 0.7883], ["O", 0.2789, 0.3565, 0.8829], ["Al", 0.2238, 0.3399, 0.2476], ["O", 0.6648, 0.521, 0.8229], ["Al", 0.8085, 0.1327, 0.3839], ["Al", 0.0626, 0.7005, 0.4541], ["Al", 0.5315, 0.4496, 0.8524], ["Al", 0.9897, 0.642, 0.7182], ["O", 0.6052, 0.2, 0.1296], ["O", 0.6668, 0.5164, 0.192], ["O", 0.2854, 0.2907, 0.1077], ["O", 0.2823, 0.1028, 0.8662], ["Al", 0.7827, 0.4355, 0.7598], ["Hf", 0.2609, 0.6458, 0.7888], ["O", 0.5006, 0.3829, 0.9937], ["Al", 0.452, 0.8235, 0.735], ["Al", 0.0528, 0.5547, 0.976], ["O", 0.8753, 0.3493, 0.8496]]}, "run_times": ["r²SCAN and HSE06 on the channel in our DFT code, 2 runs (3 to 12 atoms): 24 to 45 s each on 16 vCPUs (AMD EPYC, Intel Xeon).", "melt and quench of the film with PET-MAD, 16 runs (155 atoms): 2,540 to 5,944 s each on 4 vCPUs (AMD EPYC).", "relaxation of the sheet on the film with PET-MAD and D3, 16 runs (191 atoms): 163 to 2,633 s each on 4 vCPUs (AMD EPYC, Intel Xeon).", "r²SCAN+rVV10 relaxation of the stack in our DFT code, 16 runs (191 atoms): 76 to 162 s each on 16 vCPUs (AMD EPYC, Intel Xeon).", "melt, quench and vibrations of the glass with PET-MAD, on its energy's gradient, 6 runs (117 atoms): 4,605 to 6,360 s each on 4 vCPUs (AMD EPYC).", "r²SCAN relaxation of the glass in our DFT code, 6 runs (117 atoms): 74 to 332 s each on 16 vCPUs (AMD EPYC).", "levels of the glass in our DFT code, once with HSE06 and twice with dielectric-dependent PBE0, 6 runs (117 atoms): 200 to 386 s each on 16 vCPUs (AMD EPYC)."]}